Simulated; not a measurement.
{"material": "amorphous PYO₄ on InGaAs₂", "family": "amorphous insulators on silicon, germanium and other cubic channels", "design": {"channel": "InGaAs2", "host": "P", "guest": "Y", "share": 0.5, "nitrogen": 0}, "what": "one cell of amorphous PYO₄", "formula": "Y17O68P17", "method": "Quenched from the melt with the learned potential PET-MAD, which also gave the vibrations, and relaxed with its cell in r²SCAN (our DFT code). The gap with vibrations is from one snapshot, so its difference from the gap at rest is noisy. A gap is at Γ. It passes over one filled level for every 20 anions, and up to as many empty ones that are spread over fewer than ten atoms. The optical permittivity is from r²SCAN in VASP.", "check_against_measurements": {"summary": "This method failed its check, against internal photoemission from one group on 12 channels and photoemission from seven groups on silicon. Between channels, a change in the insulator's conduction edge over the channel's valence edge was 0.68 eV off (root mean square), where 0.5 was allowed and predicting no change gives 0.70. A change of insulator was 0.69 eV off for electrons, against 0.64, and 0.87 for holes, against 0.92. Without silica, both were about twice as far off as predicting no change. Against internal photoemission, the conduction edges of insulators other than silica lay 0.5 eV too low on silicon, on average, and 0.5 eV too high on germanium. Barriers for holes were 0.7 eV too high on average, and Al₂O₃'s and HfO₂'s on silicon 0.9 to 2.3 eV too high. Nine of the alloy channels weren't compared, SiGe among them. The channel's gap, which the barrier for electrons subtracts, is unchecked, as are the density, the permittivity and the bonds.", "properties": {}}, "caveats": ["By our own rule, a cell is partly crystallised if its cations' strongest Bragg peak is over half a perfect crystal's. Glassy ones have 0.15 to 0.4 of it, and some lie between.", "The hybrid's gaps of these glasses can miss those of real films by about 2 eV either way. Silica's is 9.9 eV against a measured 8.9 (Afanas'ev and Stesmans, 2000)."], "quench_ps": 13.8, "partly_crystallised": false, "density_g_cm3": 3.63, "optical_permittivity_zz": 2.823, "gap_ev": {"r2scan": 5.265, "hse06": 6.385, "dielectric_dependent_pbe0": 8.148, "dielectric_dependent_pbe0_with_vibrations": 7.552}, "cations": {"P": {"anions_around": 4.0, "median_bond_angstrom": 1.535}, "Y": {"anions_around": 7.118, "median_bond_angstrom": 2.358}}, "largest_force_left_ev_angstrom": 0.055, "structure_from_learned_potential": {"lattice_angstrom": [[11.279, 0.0, 0.0], [0.0, 11.279, 0.0], [0.0, 0.0, 11.279]], "sites_fractional": [["O", 0.6312, 0.7336, 0.5022], ["P", 0.2299, 0.1644, 0.4538], ["P", 0.543, 0.7536, 0.6027], ["O", 0.0118, 0.5335, 0.1359], ["P", 0.5683, 0.0258, 0.2713], ["O", 0.4774, 0.4609, 0.7946], ["O", 0.4542, 0.6687, 0.9663], ["P", 0.9206, 0.8931, 0.9211], ["O", 0.2628, 0.7942, 0.3575], ["O", 0.8161, 0.1877, 0.0508], ["Y", 0.5067, 0.1044, 0.7505], ["O", 0.4281, 0.7855, 0.5361], ["O", 0.0163, 0.2998, 0.7296], ["O", 0.2332, 0.9158, 0.9167], ["O", 0.2705, 0.0372, 0.4548], ["Y", 0.4706, 0.7333, 0.3416], ["O", 0.0947, 0.4768, 0.5943], ["O", 0.0504, 0.656, 0.7333], ["Y", 0.6087, 0.8015, 0.9006], ["O", 0.446, 0.9303, 0.8853], ["O", 0.8544, 0.6026, 0.5846], ["P", 0.9203, 0.9235, 0.5658], ["O", 0.6087, 0.125, 0.593], ["O", 0.7362, 0.2952, 0.4635], ["O", 0.7355, 0.3306, 0.2441], ["O", 0.2506, 0.5879, 0.0228], ["O", 0.1874, 0.1705, 0.8286], ["O", 0.8433, 0.2404, 0.8353], ["O", 0.0726, 0.8988, 0.2997], ["O", 0.2259, 0.1949, 0.0551], ["Y", 0.051, 0.1007, 0.7097], ["Y", 0.3501, 0.0218, 0.0639], ["Y", 0.8936, 0.9472, 0.2312], ["O", 0.1275, 0.7137, 0.1936], ["O", 0.4065, 0.24, 0.674], ["O", 0.1376, 0.1729, 0.3437], ["O", 0.8735, 0.4568, 0.7757], ["Y", 0.8963, 0.4248, 0.5608], ["O", 0.3212, 0.9924, 0.7124], ["P", 0.9352, 0.3486, 0.8272], ["O", 0.7433, 0.571, 0.1022], ["O", 0.4006, 0.4599, 0.5844], ["O", 0.388, 0.6758, 0.1787], ["O", 0.6854, 0.6378, 0.8528], ["O", 0.9802, 0.982, 0.8385], ["Y", 0.2567, 0.3549, 0.6894], ["P", 0.2667, 0.2211, 0.9255], ["O", 0.7902, 0.4899, 0.3877], ["O", 0.8712, 0.899, 0.4386], ["Y", 0.5882, 0.5044, 0.9467], ["P", 0.7209, 0.6909, 0.166], ["O", 0.2316, 0.5519, 0.7472], ["Y", 0.1689, 0.4015, 0.0934], ["Y", 0.5065, 0.2784, 0.5071], ["O", 0.1837, 0.5069, 0.2604], ["P", 0.5054, 0.4907, 0.6659], ["O", 0.647, 0.6677, 0.2797], ["O", 0.3239, 0.2556, 0.4281], ["Y", 0.7389, 0.1003, 0.4583], ["Y", 0.8125, 0.685, 0.4211], ["O", 0.1633, 0.1967, 0.5694], ["O", 0.0193, 0.2958, 0.2036], ["O", 0.7099, 0.3539, 0.9667], ["O", 0.6159, 0.4306, 0.6214], ["Y", 0.1703, 0.7047, 0.8862], ["P", 0.0772, 0.5892, 0.2456], ["O", 0.9203, 0.1292, 0.3199], ["O", 0.9904, 0.3713, 0.9491], ["P", 0.0102, 0.2313, 0.3242], ["O", 0.8831, 0.054, 0.595], ["Y", 0.2472, 0.863, 0.5475], ["P", 0.3827, 0.6043, 0.0653], ["O", 0.5037, 0.915, 0.3161], ["P", 0.7467, 0.2223, 0.9431], ["P", 0.1791, 0.8305, 0.2567], ["P", 0.1408, 0.5916, 0.6508], ["O", 0.2628, 0.356, 0.9092], ["O", 0.4352, 0.4799, 0.0782], ["O", 0.0573, 0.9294, 0.5816], ["O", 0.3064, 0.7832, 0.7628], ["P", 0.7033, 0.3871, 0.3621], ["O", 0.7937, 0.8646, 0.8787], ["O", 0.5188, 0.0542, 0.1481], ["Y", 0.8542, 0.6743, 0.7622], ["O", 0.6552, 0.7777, 0.0868], ["O", 0.0007, 0.6149, 0.3509], ["O", 0.9851, 0.3141, 0.4248], ["O", 0.7045, 0.9992, 0.2745], ["P", 0.3263, 0.9059, 0.8173], ["O", 0.9242, 0.9391, 0.0473], ["O", 0.5769, 0.8413, 0.6977], ["O", 0.8638, 0.8327, 0.6444], ["O", 0.5576, 0.1302, 0.3582], ["O", 0.5189, 0.6326, 0.6679], ["O", 0.6514, 0.146, 0.8906], ["O", 0.5733, 0.4161, 0.3724], ["Y", 0.8558, 0.3942, 0.115], ["O", 0.2469, 0.897, 0.1617], ["O", 0.1857, 0.679, 0.5608], ["O", 0.8351, 0.7493, 0.2168], ["O", 0.3892, 0.1615, 0.9194], ["O", 0.9857, 0.7708, 0.9144]]}, "structure_after_r2scan": {"lattice_angstrom": [[11.035, -0.168, -0.128], [-0.168, 11.362, -0.2], [-0.128, -0.2, 11.414]], "sites_fractional": [["O", 0.631, 0.7353, 0.5002], ["P", 0.2221, 0.1618, 0.4616], ["P", 0.5452, 0.7537, 0.6018], ["O", 0.0056, 0.5301, 0.1447], ["P", 0.5626, 0.0153, 0.2728], ["O", 0.4775, 0.4658, 0.7878], ["O", 0.4465, 0.6694, 0.9621], ["P", 0.9256, 0.8949, 0.9255], ["O", 0.2634, 0.7965, 0.3555], ["O", 0.8274, 0.1981, 0.0404], ["Y", 0.5079, 0.106, 0.7465], ["O", 0.4263, 0.7834, 0.5387], ["O", 0.0446, 0.3102, 0.7455], ["O", 0.236, 0.9116, 0.9123], ["O", 0.2647, 0.037, 0.4607], ["Y", 0.465, 0.7269, 0.3439], ["O", 0.0837, 0.4795, 0.5888], ["O", 0.051, 0.6603, 0.7295], ["Y", 0.6067, 0.7996, 0.9028], ["O", 0.4525, 0.9364, 0.8854], ["O", 0.8464, 0.6033, 0.5833], ["P", 0.9165, 0.9237, 0.5681], ["O", 0.609, 0.1271, 0.5908], ["O", 0.7276, 0.2951, 0.4551], ["O", 0.7205, 0.3254, 0.2366], ["O", 0.2437, 0.5838, 0.0204], ["O", 0.193, 0.156, 0.8394], ["O", 0.8596, 0.2452, 0.8288], ["O", 0.0738, 0.9009, 0.302], ["O", 0.2343, 0.2066, 0.0569], ["Y", 0.0453, 0.1061, 0.7202], ["Y", 0.3429, 0.0255, 0.0594], ["Y", 0.8919, 0.9414, 0.2334], ["O", 0.1234, 0.7152, 0.1925], ["O", 0.4084, 0.2409, 0.6758], ["O", 0.1281, 0.1677, 0.3514], ["O", 0.886, 0.4591, 0.7744], ["Y", 0.8821, 0.427, 0.559], ["O", 0.3234, 0.9859, 0.7124], ["P", 0.9515, 0.3589, 0.8296], ["O", 0.7362, 0.5653, 0.104], ["O", 0.4045, 0.4554, 0.5794], ["O", 0.3875, 0.6791, 0.1735], ["O", 0.6852, 0.6369, 0.8542], ["O", 0.9809, 0.9865, 0.8468], ["Y", 0.2599, 0.3582, 0.6902], ["P", 0.275, 0.2243, 0.9276], ["O", 0.7868, 0.4864, 0.3795], ["O", 0.8711, 0.8959, 0.4399], ["Y", 0.5907, 0.5035, 0.9452], ["P", 0.7179, 0.6866, 0.1671], ["O", 0.2315, 0.5538, 0.7405], ["Y", 0.1684, 0.404, 0.0936], ["Y", 0.5065, 0.275, 0.5082], ["O", 0.1882, 0.5158, 0.2612], ["P", 0.5109, 0.4921, 0.6625], ["O", 0.6437, 0.6666, 0.2786], ["O", 0.3178, 0.2542, 0.4379], ["Y", 0.7378, 0.1004, 0.4563], ["Y", 0.8132, 0.6835, 0.4208], ["O", 0.1562, 0.194, 0.5758], ["O", 0.0168, 0.2955, 0.2125], ["O", 0.7156, 0.3549, 0.9541], ["O", 0.6248, 0.4332, 0.6239], ["Y", 0.1765, 0.7029, 0.883], ["P", 0.0777, 0.5927, 0.2493], ["O", 0.9084, 0.1286, 0.3172], ["O", 0.9972, 0.3855, 0.9555], ["P", 0.0033, 0.2306, 0.3281], ["O", 0.8777, 0.0523, 0.5979], ["Y", 0.2436, 0.8638, 0.5453], ["P", 0.3802, 0.6054, 0.061], ["O", 0.4975, 0.907, 0.319], ["P", 0.7581, 0.2265, 0.9313], ["P", 0.1791, 0.8333, 0.2554], ["P", 0.1378, 0.5929, 0.646], ["O", 0.2658, 0.3553, 0.9047], ["O", 0.435, 0.4844, 0.0727], ["O", 0.0561, 0.9329, 0.5894], ["O", 0.316, 0.779, 0.764], ["P", 0.6935, 0.3832, 0.3548], ["O", 0.7951, 0.8619, 0.8821], ["O", 0.5145, 0.0375, 0.1492], ["Y", 0.8521, 0.6793, 0.7599], ["O", 0.6555, 0.7702, 0.0866], ["O", 0.0049, 0.6215, 0.355], ["O", 0.9776, 0.3105, 0.4312], ["O", 0.7011, 0.9914, 0.2778], ["P", 0.3317, 0.9036, 0.8159], ["O", 0.9302, 0.9393, 0.0526], ["O", 0.5839, 0.8397, 0.6997], ["O", 0.8589, 0.8331, 0.643], ["O", 0.5522, 0.1228, 0.3568], ["O", 0.5249, 0.6323, 0.6618], ["O", 0.6645, 0.1433, 0.8767], ["O", 0.5626, 0.4117, 0.3704], ["Y", 0.8517, 0.3926, 0.1204], ["O", 0.246, 0.8991, 0.162], ["O", 0.1844, 0.6788, 0.5591], ["O", 0.8373, 0.7444, 0.2187], ["O", 0.4006, 0.1696, 0.9246], ["O", 0.9926, 0.7761, 0.9126]]}, "run_times": ["r²SCAN and HSE06 on the channel's crystal in our DFT code (8 atoms): 279 s on 16 vCPUs (AMD EPYC).", "melt, quench and vibrations of the glass with PET-MAD, 6 runs (102 atoms): 1,425 to 1,885 s each on 4 vCPUs (Intel Xeon).", "r²SCAN relaxation of the glass in our DFT code, 6 runs (102 atoms): 264 to 601 s each on 16 vCPUs (AMD EPYC, Intel Xeon).", "levels of the glass in our DFT code, once with HSE06 and twice with dielectric-dependent PBE0, 6 runs (102 atoms): 169 to 308 s each on 16 vCPUs (AMD EPYC).", "melt and quench of the insulator on the channel with PET-MAD, 10 runs (244 atoms): 565 to 1,454 s each on 16 vCPUs (AMD EPYC, Intel Xeon).", "r²SCAN relaxation of the stack in our DFT code, 10 runs (244 atoms): 265 to 715 s each on 16 vCPUs (AMD EPYC, Intel Xeon)."]}